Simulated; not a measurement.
{"formula": "K2LiAlH6", "space_group": "R-3m", "property": "point defect", "of": {"defect": "interstitial H"}, "method": {"name": "HSE06 supercell at one k-point, with the atoms held where r²SCAN left them after a search in PBEsol, and corrected for its size", "program": "VASP 6.6.1, with our DFT code for the band gap and the permittivities, and pydefect 0.10.1 for the correction"}, "notes": ["Charges from +1 to −1 were calculated, in a supercell of 60 atoms whose images lie 9.6 Å apart. There, at one mean-value k-point, away from Γ, VASP relaxed twelve defect structures with PBEsol, and then, with r²SCAN, the best at each charge that the defect held. A relaxation stops, often at its first step in the second functional, once it is predicted to gain under 4 meV more in the first or 8 meV in the second, and that gain is counted. One that runs out of steps may have up to 50 meV left. The size correction (after Kumagai and Oba) uses a static permittivity of 7.5 to 8.3 by axis.", "Only its likeliest places were calculated, so a lower one may have been missed. Only the nearest neighbours are listed, so longer bonds may be left out.", "The remaining notes are on the crystal's structure and ground state.", "The gap in r²SCAN is typically 20 to 30% too narrow, by our tests."], "caution": "Some of these results are doubtful; see the notes after them.", "structure": {"cell": {"a": 5.564, "c": 27.142}, "sites": [["K", "6c", 0, 0, 0.127], ["K", "6c", 0, 0, 0.2863], ["Li", "6c", 0, 0, 0.4075], ["Al", "3a", 0, 0, 0], ["Al", "3b", 0, 0, 0.5], ["H", "18h", 0.1445, 0.8555, 0.4608], ["H", "18h", 0.1512, 0.8488, 0.0372]], "relaxed_in": "r²SCAN", "starting_structure": "a calculated one from the Materials Project"}, "values": {"host_band_gap_eV": 3.69, "stable_charges": [1, -1], "transition_levels": [{"charges": "+1/-1", "above_valence_band_eV": 2.72, "below_conduction_band_eV": 0.97}]}, "ground_state": {"method": "r²SCAN", "program": "our DFT code", "energy_above_hull_meV_per_atom": 0, "magnetic_order": "none"}, "notes_on_the_results": {"notes": ["VASP then ran HSE06 on three of the defect's structures and on the perfect cell, with the atoms held. Those are the states that were stable in r²SCAN or might become so, and the hybrid hasn't tested any other charge. The valence-band top is the perfect cell's highest level, moved by r²SCAN's step from its k-point to the true top, and the gap of 3.7 eV is HSE06's by our DFT code.", "As the Fermi level rises through the gap, the defect's charge goes from +1 to −1. (+1/−1) lies 2.72 eV above the valence-band top and 0.97 eV below the conduction-band bottom. It takes more than one electron at once (negative U), and there the charge 0 lies 0.31 eV higher.", "Counting from the valence-band top, the study from r²SCAN's energies, in the same gap, has (+1/0) at 2.14 eV; (0/−1) unsettled at 3.28 eV. That study's energy at a charge of 0 isn't plain r²SCAN's, whose self-interaction tends to spread a carrier. The trapped electron's energy is taken from its orbital, as calculated in the same structure without that carrier. Not all of that study's levels are settled.", "At a charge of −1, it has 2 Li at 1.92 Å, 4 H at 2.31 Å and 2 K at 2.38 Å. At a charge of +1, it has 1 H at 0.78 Å.", "With self-interaction taken out, the study in r²SCAN traps an electron 1.55 eV from the conduction-band bottom, at a charge of 0. Methods can differ by half an eV or more on such a carrier, even on one structure.", "HSE06 often makes so wide a gap too narrow, by a few tenths of an eV or, in the widest, by over 2 eV, so levels may lie further from one edge or both than is given, and one just inside the true gap may be missed."], "on_the_method": {"known_error": "This sort of defect wasn't checked systematically, but donors' levels deeper than 0.1 eV were 0.3 eV from measured ones on average, and anion vacancies' 0.5 eV."}}, "run_times": {"this_property": ["Our DFT code, r²SCAN single point (20 atoms, 32 k-points): 5 s on 4 vCPUs (AMD EPYC).", "Our DFT code, HSE06 single point with band energies (20 atoms, 25 k-points, bands at 1 k-point): 47 s on 16 vCPUs (AMD EPYC).", "Our DFT code, r²SCAN single point with band energies (20 atoms, 108 k-points, bands at 4 k-points): 7 s on 4 vCPUs (AMD EPYC).", "Our DFT code, r²SCAN DFPT Γ-point phonons, permittivity and Born charges with their ground state (20 atoms, 32 k-points, further k-points of its own for the field's response): 18 s on 16 vCPUs (AMD EPYC).", "pydefect, finite-size charge corrections, 22 runs: 2 to 3 s each on 4 vCPUs, summing to 50 s.", "Its runs, timed or not, include those on the perfect crystal, and the semilocal search for the defect's structures."]}}